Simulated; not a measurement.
{"formula": "Sr4ZrN4", "space_group": "P-1", "property": "electronic permittivity and Born charges", "method": {"name": "HSE06 perturbation theory, with the ions held, on the structure from r²SCAN", "program": "dft", "known_error": "In our tests of HSE06 on 19 crystals without moments, the electronic permittivity was typically 2% from the measured one, and at worst 35% too low."}, "notes": ["The indices and the reflectance, at normal incidence, hold well below the gap and above the vibrations, and the polarisability is by Clausius and Mossotti's relation. A single permittivity is a mean over directions, and the single index and the reflectance follow from the mean electronic permittivity. The principal indices are listed lowest first, and the birefringence is their spread.", "Tensors have x along a and y in the plane of a and b, and a Born tensor is that of the atom at its site's listed position, with a row for each direction of the field. An element's sites are numbered in the structure's order.", "The structure's stability wasn't tested in HSE06.", "The remaining notes are on the crystal's structure and ground state.", "The gap in r²SCAN is typically 20 to 30% too narrow, by our tests."], "caution": "Some of these results are doubtful; see the notes after them.", "structure": {"cell": {"a": 6.48, "b": 6.47, "c": 9.686, "alpha": 79.84, "beta": 71.52, "gamma": 67.68}, "sites": [["Sr", "2i", 0.0199, 0.2693, 0.4283], ["Sr", "2i", 0.0934, 0.7552, 0.1794], ["Sr", "2i", 0.2624, 0.2518, 0.0181], ["Sr", "2i", 0.4546, 0.2338, 0.6059], ["Zr", "2i", 0.3481, 0.7156, 0.7595], ["N", "2i", 0.1391, 0.516, 0.804], ["N", "2i", 0.2037, 0.9718, 0.6159], ["N", "2i", 0.3235, 0.4826, 0.3692], ["N", "2i", 0.3399, 0.8691, 0.9347]], "relaxed_in": "r²SCAN", "starting_structure": "a calculated one from the Materials Project"}, "values": {"electronic_permittivity": 5.26, "refractive_index": 2.29, "principal_refractive_indices": [2.26, 2.295, 2.325], "birefringence": 0.065, "reflectance_below_the_gap": 0.154, "electronic_polarisability_Å3_per_formula_unit": 24.9, "electronic_permittivity_tensor": [[5.11, -0.02, -0.01], [-0.02, 5.38, -0.05], [-0.01, -0.05, 5.29]], "born_charges_e": [{"site": "Sr1", "mean": 2.37, "tensor": [[2.62, -0.1, 0.27], [-0.14, 2.16, -0.17], [0.18, -0.16, 2.31]]}, {"site": "Sr2", "mean": 2.32, "tensor": [[2.21, -0.12, 0.01], [-0.22, 2.41, -0.05], [-0.14, -0.15, 2.35]]}, {"site": "Sr3", "mean": 2.25, "tensor": [[2.21, -0.19, -0.03], [-0.08, 2.45, 0.01], [0.18, 0.04, 2.07]]}, {"site": "Sr4", "mean": 2.38, "tensor": [[2.08, 0.25, -0.15], [0.29, 2.52, 0.15], [-0.18, 0.11, 2.54]]}, {"site": "Zr", "mean": 2.65, "tensor": [[2.47, 0.02, 0.24], [0.06, 2.81, 0.27], [0.17, 0.36, 2.67]]}, {"site": "N1", "mean": -2.92, "tensor": [[-3.3, -0.77, 0.21], [-0.84, -2.92, 0.26], [0.41, 0.33, -2.55]]}, {"site": "N2", "mean": -3.03, "tensor": [[-2.56, 0.48, -0.54], [0.54, -3.48, 0.84], [-0.36, 0.62, -3.04]]}, {"site": "N3", "mean": -3.0, "tensor": [[-3.06, 0.79, 0.55], [0.68, -2.97, -0.64], [0.43, -0.47, -2.97]]}, {"site": "N4", "mean": -3.01, "tensor": [[-2.67, -0.37, -0.56], [-0.3, -2.99, -0.67], [-0.69, -0.69, -3.38]]}]}, "ground_state": {"method": "r²SCAN", "program": "dft", "energy_above_hull_meV_per_atom": 0, "magnetic_order": "none"}, "notes_on_the_results": {"notes": ["Those differ slightly, which adds to the error of any difference between the runs, and can by itself fail a check.", "The field's k-mesh was a little too coarse. So HSE06's response is corrected by two thirds of the change that r²SCAN shows from that mesh to a converged one, since HSE06's electronic permittivity changed by about that share in our tests. Uncorrected, the mean electronic permittivity is 5.22.", "Where the gap without exact exchange is narrow or closed, as it is here, HSE06's electronic permittivity can be far off."]}, "run_times": {"this_property": ["HSE06 single point (18 atoms, 24 k-points): 29 s on 16 vCPUs (Intel Xeon).", "HSE06 DFPT permittivity and Born charges with their ground state (18 atoms, 24 k-points): 22 min on 32 vCPUs (Intel Xeon).", "r²SCAN DFPT permittivity and Born charges with their ground state (18 atoms, 24 k-points): 3.0 min on 16 vCPUs (Intel Xeon).", "r²SCAN DFPT permittivity and Born charges with their ground state (18 atoms, 75 k-points, further k-points of its own for the field's response): 78 s on 16 vCPUs (AMD EPYC).", "Together these used 13 vCPU-hours."]}}